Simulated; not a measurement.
{"formula": "Ta5Si3", "space_group": "I4/mcm", "property": "dilute substitutional solute", "of": {"solute": "Se"}, "method": {"name": "r²SCAN supercell, relaxed in a fixed cell and corrected for its strain", "program": "dft", "known_error": "In pure non-magnetic metals, plain r²SCAN missed 22 measured heats of solution by 0.13 eV on average and up to 0.5, 32 changes of volume by 0.6 Å³ and up to 3.8, with transition metals' the worst, and 18 bindings with a vacancy by 0.07 eV and up to 0.2, and all three heats at saturation were 0.3 to 0.7 eV too high; no compound was checked."}, "notes": ["One atom of Se took the place of one of Si or Ta in a supercell of 80 atoms that repeats every 11.9 Å, and the atoms were relaxed in the fixed cell. Each of four unlike sites was calculated.", "No site between the atoms was calculated. Each relaxation kept its starting symmetry, so a lower form with less would have been missed. Zero-point motion and the entropy of vibrations are left out.", "An element's sites are numbered in the order in which the structure lists them.", "The values leave out spin–orbit coupling."], "caution": "The crystal's structure or ground state is in some doubt; see the notes after the results.", "values": {"replaces": "Si", "site": ["Si", "4a", 0, 0, 0.25], "heat_of_solution_from_its_element_eV": 0.49, "chemical_potential_of_the_replaced_atom_for_that_heat_from_its_element_eV": -1.54, "heat_of_solution_at_saturation_eV": 1.95, "change_of_volume_Å3_per_solute_atom": 1.4}, "structure": {"cell": {"a": 6.528, "c": 11.855}, "sites": [["Ta", "4c", 0, 0, 0], ["Ta", "16l", 0.1651, 0.6651, 0.1499], ["Si", "4a", 0, 0, 0.25], ["Si", "8h", 0.3704, 0.8704, 0]], "relaxed_in": "r²SCAN", "starting_structure": "a measured one from the Crystallography Open Database"}, "ground_state": {"method": "r²SCAN", "program": "dft", "energy_above_hull_meV_per_atom": 0, "magnetic_order": "none"}, "notes_on_the_results": {"notes": ["Its heat of solution on Si1 is 0.49 eV, counted from trigonal Se (space group P3_121). That is for the growth of the host that favours the solute most, with a chemical potential, counted from the element at 0 K, of −1.54 eV for Si, in equilibrium with solid Ta₂Si from the Materials Project. It would be 0.70 eV on Si2, 1.96 eV on Ta2 and 4.26 eV on Ta1, in the growth that favours each. So those differences aren't site preferences. In a growth in which the host is poorest in Si, the Se prefers the site of Si1 to that of Ta2 by 2.26 eV. In a growth in which the host is poorest in Ta, the Se prefers the site of Si1 to that of Ta2 by 0.15 eV. At saturation the heat on Si1 is 1.95 eV, with chemical potentials, counted from the elements at 0 K, of −1.46 eV for Se and −1.54 eV for Si, in equilibrium with solid Ta₂Si from the Materials Project and solid Ta₁₁Si₂Se₈ from the Materials Project. The higher that is, the less dissolves.", "Relaxing moves the nearest atoms: 10 Ta by 0.04 Å outwards on average. By the cell's stress and the host's bulk modulus, each atom of Se would swell the crystal by 1.4 Å³, or 9% of a mean atom's volume. No moment was put on the solute.", "The remaining notes are on the crystal's structure and ground state.", "Learned potentials relaxed some other structures of this formula and put them higher, and DFT didn't calculate them, so one may still be lower."]}, "run_times": {"this_property": ["Choice of a supercell: 4 s on 16 vCPUs (AMD EPYC).", "r²SCAN single point, 11 runs: from 13 s (16 atoms, 540 k-points) to 5.6 min (80 atoms, 108 k-points) on 16 vCPUs (AMD EPYC), summing to 25 min.", "r²SCAN relaxation in a fixed cell, 8 runs (80 atoms, 3×3×3 k-mesh): from 36 s (4 steps) to 4.5 min (11 steps) on 16 vCPUs (AMD EPYC), summing to 15 min.", "Together these used 11 vCPU-hours.", "Its runs, timed or not, include those on the perfect crystal, but not any shared ones behind its elements' energies and its competing phases."]}}